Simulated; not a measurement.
{"formula": "Cu3Co3Te2O16", "space_group": "P1", "property": "orbital make-up of the electronic states", "method": {"name": "r²SCAN+U (U = 2.3 eV on Co), with Löwdin's projections of the states", "program": "our DFT code", "known_error": "In our tests on eleven compounds of Cr to Ni, VASP's U, which acts on other orbitals than our DFT code's, gave the d states 1 to 9 points more of the valence edge, in one made the lowest empty state another band's, and moved the d states' centre up by up to 0.4 eV and the anion's p down by up to 0.6 in the five where those were compared, while another choice of orbitals often changes a share by 10 to 60% of itself."}, "notes": ["Our DFT code projects the states on free atoms' orbitals, made orthogonal by Löwdin's method, and our own script averages over energy, so counts and shares are approximate.", "A shell's centre is the mean energy of the middle 80% of its filled states, over all its element's atoms, and its marks are the means around their 10% and 90% points. Its count includes its share of the bonds, so a formally empty shell has one too.", "What a shell has below the lowest energy that is counted, as in the 2s bands of N, O and F, is left out, so its count can be short.", "Energies are from the valence-band top, and states are counted down to −12 eV, or −17 for Te 5s. A shell may have gaps between its marks, so its centre is a mean and needn't be a level. Weight in a distant band can pull a mark far out, and the centre too.", "The U lowers the filled states of the shell that it acts on and raises the empty ones, so these figures depend on its size.", "The shares of the highest filled and the lowest empty state are means over any states that are degenerate with them. Those within 0.3 eV can differ, since a flatter band nearby can outweigh that state.", "The rest of the states lies in shells that aren't named, such as most elements' outer s, or in no orbital, as between the atoms. Most metals' empty p shells aren't projected on, so their neighbours' counts and shares take in part of that weight.", "These states are calculated without spin–orbit coupling, which would split Te 5p.", "The remaining notes are on the crystal's structure and ground state.", "r²SCAN binds monovalent Cu in oxides too weakly against divalent Cu and the metal, by about 0.1 eV for each Cu atom in our test against measurement. So it makes Cu₂O unstable against CuO and Cu, though the real one is stable.", "r²SCAN+U can choose the wrong magnetic order, or give one to a crystal that really has none."], "caution": "The crystal's structure or ground state is in some doubt; see the notes after the results.", "values": {"filled_shells": {"Cu 3d": {"electrons_per_atom": 8.9, "centre_eV": -3.85, "lower_mark_eV": -6.0, "upper_mark_eV": -1.6}, "Co 3d": {"electrons_per_atom": 7.1, "centre_eV": -2.52, "lower_mark_eV": -5.4, "upper_mark_eV": -0.7}, "Te 5s": {"electrons_per_atom": 0.7, "centre_eV": -10.31, "lower_mark_eV": -10.7, "upper_mark_eV": -6.3}, "Te 5p": {"electrons_per_atom": 1.2, "centre_eV": -6.17, "lower_mark_eV": -7.2, "upper_mark_eV": -2.9}, "O 2p": {"electrons_per_atom": 4.9, "centre_eV": -3.42, "lower_mark_eV": -6.5, "upper_mark_eV": -1.0}}, "shares_within_0.3_eV_of_the_valence_band_top_percent": {"O 2p": 62, "Co 3d": 18, "Cu 3d": 17, "the rest": 3}, "shares_within_0.3_eV_of_the_conduction_band_bottom_percent": {"O 2p": 61, "Cu 3d": 19, "Co 3d": 17, "the rest": 4}, "shares_of_the_highest_filled_state_percent": {"O 2p": 63, "Co 3d": 20, "Cu 3d": 15, "the rest": 2}, "shares_of_the_lowest_empty_state_percent": {"O 2p": 61, "Cu 3d": 26, "Co 3d": 7, "Te 5p": 1, "the rest": 5}}, "structure": {"cell": {"a": 5.684, "b": 5.711, "c": 8.985, "alpha": 91.24, "beta": 89.73, "gamma": 119.94}, "sites": [["Cu", "1a", 0, 0, 0], ["Cu", "1a", 0.1661, 0.8301, 0.4998], ["Cu", "1a", 0.6598, 0.8286, 0.4973], ["Co", "1a", 0.493, 0.4916, 0.9971], ["Co", "1a", 0.6621, 0.3238, 0.4977], ["Co", "1a", 1.0003, 0.4924, -0.0024], ["Te", "1a", 0.1679, 0.33, 0.7226], ["Te", "1a", 0.4995, 0.0014, 0.22], ["O", "1a", 0.1621, 0.8279, 0.1157], ["O", "1a", 0.1708, 0.3397, 0.0995], ["O", "1a", 0.3153, 0.6266, 0.8752], ["O", "1a", 0.3225, 0.186, 0.8697], ["O", "1a", 0.3412, 0.6992, 0.3644], ["O", "1a", 0.3563, 0.1595, 0.3693], ["O", "1a", 0.5014, 0.495, 0.6173], ["O", "1a", 0.493, 0.0058, 0.6007], ["O", "1a", 0.6635, 0.8243, 0.1183], ["O", "1a", 0.666, 0.3331, 0.1135], ["O", "1a", 0.7971, 0.1528, 0.369], ["O", "1a", 0.8342, 0.65, 0.4014], ["O", "1a", 0.826, 0.6516, 0.9049], ["O", "1a", 0.8662, 0.1848, 0.8704], ["O", "1a", 0.9928, 0.4899, 0.6195], ["O", "1a", 0.997, 0.9911, 0.6183]], "relaxed_in": "r²SCAN+U (U = 2.3 eV on Co)", "starting_structure": "a calculated one from the Materials Project"}, "ground_state": {"method": "r²SCAN+U", "program": "our DFT code", "energy_above_hull_meV_per_atom": 115, "magnetic_order": "antiferromagnetic"}, "notes_on_the_results": {"notes": ["The remaining notes are on the crystal's structure and ground state.", "One compound that might be among its lowest competing phases, Cu₅Co₁₉O₃₂ (structure by analogy, space group R3m, with 56 atoms in its primitive cell), went uncalculated, so the energy above the hull may be too low.", "The ground state's band edges weren't searched for again with spin–orbit coupling, so its gap with that may be too wide.", "The crystal has moments on Cu, which has no U, and in our tests on such compounds so narrow a gap in r²SCAN+U was typically a seventh of HSE06's."]}, "run_times": {"this_property": ["Our DFT code, r²SCAN+U single point with density of states (48 atoms, 60 k-points, 420-point k-mesh for the density of states, spin-polarised): 31 min on 16 vCPUs (AMD EPYC)."]}}